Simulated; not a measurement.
{"formula": "Sc4CuC2Bi", "space_group": "P-6m2", "property": "a calculation that gave no result", "of": {"calculation": "magnetocrystalline anisotropy", "settings": {"functional": "r2SCAN", "self-consistent": false}}, "method": {"name": "magnetocrystalline anisotropy, for the crystal as relaxed in r²SCAN", "program": "dft"}, "caution": "The crystal's structure or ground state is in some doubt; see the notes after the results.", "structure": {"cell": {"a": 3.412, "c": 13.775}, "sites": [["Sc", "2g", 0, 0, 0.3162], ["Sc", "2h", "1/3", "2/3", 0.1426], ["Cu", "1a", 0, 0, 0], ["C", "2i", "2/3", "1/3", 0.2347], ["Bi", "1d", "1/3", "2/3", 0.5]], "relaxed_in": "r²SCAN", "starting_structure": "a calculated one from the Open Quantum Materials Database"}, "ground_state": {"method": "r²SCAN", "program": "dft", "energy_above_hull_meV_per_atom": 85, "magnetic_order": "ferromagnetic", "kind_of_order_is_decided_in_this_method": false}, "notes_on_the_results": {"notes": ["The anisotropy is not settled, since the spins' response to spin–orbit coupling could not be solved.", "The remaining notes are on the crystal's structure and ground state.", "The magnetic order is undecided, since a rougher run with opposed spins, which are slight within the atomic spheres, ended near or below parallel spins and wasn't followed up. DFT often gives a metal weak moments that the real one lacks, so this one's may not be real."]}, "run_times": {"this_calculation": ["r²SCAN single point with force-theorem magnetic anisotropy, stopped by an error (8 atoms, 363 k-points, spin-polarised): 30 s on 16 vCPUs (Intel Xeon)."]}}